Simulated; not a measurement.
{"formula": "Cu3Zn2Ga8", "space_group": "P2/m", "property": "Bader charges", "method": {"name": "r²SCAN, with Bader's analysis of the density", "program": "our DFT code", "known_error": "In our tests on over 100 crystals, our DFT code's and VASP's mean charges of an element differed by 0.01 e in the median, and by about 0.3 e at most, in perchlorates, where our DFT code's match a calculation with all the electrons."}, "notes": ["Sites are numbered by element in the order of the structure's list, and are given only where an element's atoms differ by 0.05 e or more.", "A Bader charge is not an oxidation state: in a salt it's usually smaller, and in an alloy it also counts how the atoms share the space.", "Our own script averages the atoms' charges, and gives any maximum of the density on a bond between two like atoms of a non-metal or metalloid to those atoms.", "Electrons between the atoms, as in an electride, count as an atom's unless the density has a maximum there."], "structure": {"cell": {"a": 7.567, "b": 3.918, "c": 7.943, "beta": 117.7}, "sites": [["Cu", "1a", 0, 0, 0], ["Cu", "2n", 0.0357, 0.5, 0.7944], ["Zn", "2m", 0.4698, 0, 0.6967], ["Ga", "2m", 0.2083, 0, 0.3532], ["Ga", "2m", 0.2901, 0, 0.9024], ["Ga", "2n", 0.2003, 0.5, 0.5851], ["Ga", "2n", 0.2793, 0.5, 0.1484]], "relaxed_in": "r²SCAN", "starting_structure": "a calculated one from the Alexandria database"}, "values": {"mean_charges_e": {"Cu": -0.21, "Zn": -0.02, "Ga": 0.08}, "charges_of_unlike_sites_e": {"Cu1": -0.08, "Cu2": -0.27, "Ga1": 0.03, "Ga2": 0.14, "Ga3": 0.12, "Ga4": 0.05}, "mean_basin_volumes_Å3": {"Cu": 13.3, "Zn": 15.7, "Ga": 17.1}}, "ground_state": {"method": "r²SCAN", "program": "our DFT code", "energy_above_hull_meV_per_atom": 83, "magnetic_order": "none"}, "run_times": {"this_property": ["Our DFT code, r²SCAN single point with Bader charges (13 atoms, 420 k-points): 18 s on 16 vCPUs (AMD EPYC)."]}}